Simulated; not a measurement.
{"series": "The ions of Ti(NH2)ₙ(NMe2), in the gas", "what_changes": "the number of NH2 ligands, n", "about": "These values are gathered from the members' own records, and the series may have further members that aren't given here. A pair of members is compared in the methods that have both. The methods disagree on it if two put it in opposite orders, each by more than any stated margin, and it's otherwise too close to tell if one is within that margin. Signs are counted likewise. A percentage is null where the mean size is within the margin. Agreement between methods doesn't show that they're right.", "quantities": [{"quantity": "the vertical ionisation energy, in eV", "methods_and_checks": ["Single points in PySCF, in a triple-zeta basis with diffuse functions (quadruple zeta for CCSD(T)), on ωB97X-D3(BJ) structures, with a shared spin–orbit shift and, unless the value is vertical, zero-point energy. A member may never have been made. The check that follows covers only the members that are marked as within it. On 24 measured vertical ionisation energies of transition metals' compounds (d⁰ and d¹⁰ halides and oxides, metallocenes and two carbonyls), ωB97M-V is off by a mean of 0.22 eV (2.3%), which passes the limit of 5% that was set beforehand, as do its trends."], "members": [{"member": "Ti(NMe2)", "note": "In r²SCAN-D4, Ti(NMe2)⁺ at the neutral's structure slid away from the electronic state that it started in. The doublet of Ti(NMe2) lies too close to its quartet to be sure of its spin.", "ωB97M-V": 5.96, "PBE0-D3(BJ)": 6.09, "r²SCAN-D4": 6.06, "B2GP-PLYP-D3(BJ)": 6.0, "CCSD(T)": 6.1}, {"member": "Ti(NH2)(NMe2)", "note": "Ti(NH2)(NMe2) keeps 1 imaginary mode, of up to 124i cm⁻¹, which pushing the atoms that way didn't remove.", "ωB97M-V": 6.07, "PBE0-D3(BJ)": 6.09, "r²SCAN-D4": 6.1, "B2GP-PLYP-D3(BJ)": 6.03, "CCSD(T)": 6.1}, {"member": "Ti(NH2)2(NMe2)", "ωB97M-V": 6.34, "PBE0-D3(BJ)": 6.19, "r²SCAN-D4": 5.95, "B2GP-PLYP-D3(BJ)": 5.93, "CCSD(T)": 6.08}, {"member": "Ti(NH2)3(NMe2)", "ωB97M-V": 8.14, "PBE0-D3(BJ)": 7.97, "r²SCAN-D4": 7.78, "B2GP-PLYP-D3(BJ)": 8.16, "CCSD(T)": 8.26}], "agreement": {"margin": 0.05, "all methods": {"on_each_member's_sign": {"agree": 4, "disagree": 0}, "on_each_pair's_order": {"agree": 3, "disagree": 2, "too_close_to_tell": 1}}, "PBE0-D3(BJ) against ωB97M-V": {"on_each_member's_sign": {"agree": 4, "disagree": 0}, "on_each_pair's_order": {"agree": 5, "disagree": 0, "too_close_to_tell": 1}, "mean_difference": -0.0425, "mean_absolute_difference_as_percent_of_the_mean_size": 1.8, "mean_absolute_difference_in_changes_between_members_as_percent_of_their_mean_size": 15.7}, "r²SCAN-D4 against ωB97M-V": {"on_each_member's_sign": {"agree": 4, "disagree": 0}, "on_each_pair's_order": {"agree": 3, "disagree": 2, "too_close_to_tell": 1}, "mean_difference": -0.155, "mean_absolute_difference_as_percent_of_the_mean_size": 3.3, "mean_absolute_difference_in_changes_between_members_as_percent_of_their_mean_size": 27.3}, "B2GP-PLYP-D3(BJ) against ωB97M-V": {"on_each_member's_sign": {"agree": 4, "disagree": 0}, "on_each_pair's_order": {"agree": 3, "disagree": 2, "too_close_to_tell": 1}, "mean_difference": -0.0975, "mean_absolute_difference_as_percent_of_the_mean_size": 1.9, "mean_absolute_difference_in_changes_between_members_as_percent_of_their_mean_size": 20.7}, "CCSD(T) against ωB97M-V": {"on_each_member's_sign": {"agree": 4, "disagree": 0}, "on_each_pair's_order": {"agree": 3, "disagree": 0, "too_close_to_tell": 3}, "mean_difference": 0.0075, "mean_absolute_difference_as_percent_of_the_mean_size": 2.1, "mean_absolute_difference_in_changes_between_members_as_percent_of_their_mean_size": 18.9}}}, {"quantity": "the adiabatic ionisation energy, in eV", "methods_and_checks": ["Single points in PySCF, in a triple-zeta basis with diffuse functions (quadruple zeta for CCSD(T)), on ωB97X-D3(BJ) structures, with a shared spin–orbit shift and, unless the value is vertical, zero-point energy. A member may never have been made. Each ion has the lowest form that any start reached. Other isomers weren't searched for, and may lie lower. The check that follows covers only the members that are marked as within it. On 23 measured adiabatic ionisation energies of transition metals' compounds (small oxides, carbonyls, Cp compounds and three monofluorides), ωB97M-V is off by a mean of 0.22 eV (2.9%), which passes the limit of 5% that was set beforehand, as do its trends."], "members": [{"member": "Ti(NMe2)", "note": "The doublet of Ti(NMe2) lies too close to its quartet to be sure of its spin. In B2GP-PLYP-D3(BJ), Ti(NMe2)⁺ slid away from the electronic state that it started in.", "ωB97M-V": 5.81, "PBE0-D3(BJ)": 5.89, "r²SCAN-D4": 5.86, "B2GP-PLYP-D3(BJ)": 5.89, "CCSD(T)": 5.91}, {"member": "Ti(NH2)(NMe2)", "note": "Ti(NH2)(NMe2) keeps 1 imaginary mode, of up to 124i cm⁻¹, which pushing the atoms that way didn't remove.", "ωB97M-V": 5.99, "PBE0-D3(BJ)": 6.01, "r²SCAN-D4": 6.05, "B2GP-PLYP-D3(BJ)": 5.96, "CCSD(T)": 6.04}, {"member": "Ti(NH2)2(NMe2)", "ωB97M-V": 6.17, "PBE0-D3(BJ)": 6.04, "r²SCAN-D4": 5.87, "B2GP-PLYP-D3(BJ)": 5.86, "CCSD(T)": 6.01}, {"member": "Ti(NH2)3(NMe2)", "ωB97M-V": 7.16, "PBE0-D3(BJ)": 7.01, "r²SCAN-D4": 6.91, "B2GP-PLYP-D3(BJ)": 7.17, "CCSD(T)": 7.29}], "agreement": {"margin": 0.05, "all methods": {"on_each_member's_sign": {"agree": 4, "disagree": 0}, "on_each_pair's_order": {"agree": 4, "disagree": 1, "too_close_to_tell": 1}}, "PBE0-D3(BJ) against ωB97M-V": {"on_each_member's_sign": {"agree": 4, "disagree": 0}, "on_each_pair's_order": {"agree": 5, "disagree": 0, "too_close_to_tell": 1}, "mean_difference": -0.045, "mean_absolute_difference_as_percent_of_the_mean_size": 1.5, "mean_absolute_difference_in_changes_between_members_as_percent_of_their_mean_size": 19.9}, "r²SCAN-D4 against ωB97M-V": {"on_each_member's_sign": {"agree": 4, "disagree": 0}, "on_each_pair's_order": {"agree": 4, "disagree": 1, "too_close_to_tell": 1}, "mean_difference": -0.11, "mean_absolute_difference_as_percent_of_the_mean_size": 2.6, "mean_absolute_difference_in_changes_between_members_as_percent_of_their_mean_size": 32.6}, "B2GP-PLYP-D3(BJ) against ωB97M-V": {"on_each_member's_sign": {"agree": 4, "disagree": 0}, "on_each_pair's_order": {"agree": 4, "disagree": 1, "too_close_to_tell": 1}, "mean_difference": -0.0625, "mean_absolute_difference_as_percent_of_the_mean_size": 1.7, "mean_absolute_difference_in_changes_between_members_as_percent_of_their_mean_size": 28.6}, "CCSD(T) against ωB97M-V": {"on_each_member's_sign": {"agree": 4, "disagree": 0}, "on_each_pair's_order": {"agree": 5, "disagree": 0, "too_close_to_tell": 1}, "mean_difference": 0.03, "mean_absolute_difference_as_percent_of_the_mean_size": 1.8, "mean_absolute_difference_in_changes_between_members_as_percent_of_their_mean_size": 21.7}}}, {"quantity": "the adiabatic electron affinity, in eV", "methods_and_checks": ["Single points in PySCF, in a triple-zeta basis with diffuse functions (quadruple zeta for CCSD(T)), on ωB97X-D3(BJ) structures, with a shared spin–orbit shift and, unless the value is vertical, zero-point energy. A member may never have been made. Each ion has the lowest form that any start reached. Other isomers weren't searched for, and may lie lower. The check that follows covers only the members that are marked as within it. On 36 measured adiabatic electron affinities of transition metals' compounds (mostly oxides and carbonyls, with only two halides), ωB97M-V is off by a mean of 0.20 eV (9.8%), which passes the limit of 12% that was set beforehand, as do its trends."], "members": [{"member": "Ti(NMe2)", "note": "The doublet of Ti(NMe2) lies too close to its quartet to be sure of its spin.", "ωB97M-V": 0.77, "PBE0-D3(BJ)": 0.57, "r²SCAN-D4": 0.48, "B2GP-PLYP-D3(BJ)": 0.68, "CCSD(T)": 0.87}, {"member": "Ti(NH2)(NMe2)", "note": "Ti(NH2)(NMe2) keeps 1 imaginary mode, of up to 124i cm⁻¹, which pushing the atoms that way didn't remove. In the reference determinant of CCSD(T), Ti(NH2)(NMe2)⁻ is a mixture of spins (⟨S²⟩ is 1.21, against 0.75 for a pure doublet), which makes CCSD(T) and B2GP-PLYP-D3(BJ) less sure.", "ωB97M-V": 0.4, "PBE0-D3(BJ)": 0.27, "r²SCAN-D4": 0.21, "B2GP-PLYP-D3(BJ)": 0.22, "CCSD(T)": 0.46}, {"member": "Ti(NH2)2(NMe2)", "note": "In ωB97M-V the anion lies above the neutral and a free electron, so it's at best metastable. The methods disagree on the spin of Ti(NH2)2(NMe2)⁻: the triplet is lower in PBE0-D3(BJ) and B2GP-PLYP-D3(BJ), by up to 0.10 eV. The relaxed Ti(NH2)2(NMe2)⁻ is taken as the singlet in every method. In ωB97M-V, Ti(NH2)2(NMe2)⁻ is a mixture of spins (⟨S²⟩ is 0.36, against 0.00 for a pure singlet), and no energy is corrected for that.", "ωB97M-V": -0.08, "PBE0-D3(BJ)": -0.17, "r²SCAN-D4": -0.11, "B2GP-PLYP-D3(BJ)": -0.2, "CCSD(T)": -0.05}, {"member": "Ti(NH2)3(NMe2)", "ωB97M-V": 0.36, "PBE0-D3(BJ)": 0.18, "r²SCAN-D4": -0.08, "B2GP-PLYP-D3(BJ)": 0.07, "CCSD(T)": 0.13}], "agreement": {"margin": 0.05, "all methods": {"on_each_member's_sign": {"agree": 2, "disagree": 1, "too_close_to_tell": 1}, "on_each_pair's_order": {"agree": 4, "disagree": 0, "too_close_to_tell": 2}}, "PBE0-D3(BJ) against ωB97M-V": {"on_each_member's_sign": {"agree": 4, "disagree": 0}, "on_each_pair's_order": {"agree": 5, "disagree": 0, "too_close_to_tell": 1}, "mean_difference": -0.15, "mean_absolute_difference_as_percent_of_the_mean_size": 37.3, "mean_absolute_difference_in_changes_between_members_as_percent_of_their_mean_size": 14.7}, "r²SCAN-D4 against ωB97M-V": {"on_each_member's_sign": {"agree": 3, "disagree": 1}, "on_each_pair's_order": {"agree": 4, "disagree": 0, "too_close_to_tell": 2}, "mean_difference": -0.238, "mean_absolute_difference_as_percent_of_the_mean_size": 59.0, "mean_absolute_difference_in_changes_between_members_as_percent_of_their_mean_size": 51.4}, "B2GP-PLYP-D3(BJ) against ωB97M-V": {"on_each_member's_sign": {"agree": 4, "disagree": 0}, "on_each_pair's_order": {"agree": 5, "disagree": 0, "too_close_to_tell": 1}, "mean_difference": -0.17, "mean_absolute_difference_as_percent_of_the_mean_size": 42.2, "mean_absolute_difference_in_changes_between_members_as_percent_of_their_mean_size": 25.5}, "CCSD(T) against ωB97M-V": {"on_each_member's_sign": {"agree": 3, "disagree": 0, "too_close_to_tell": 1}, "on_each_pair's_order": {"agree": 5, "disagree": 0, "too_close_to_tell": 1}, "mean_difference": -0.01, "mean_absolute_difference_as_percent_of_the_mean_size": 26.1, "mean_absolute_difference_in_changes_between_members_as_percent_of_their_mean_size": 39.4}}}, {"quantity": "the peak of the total cross section for ionisation by electrons, in Å²", "methods_and_checks": ["The binary-encounter-Bethe (BEB) model, on PySCF's Hartree–Fock orbitals with its threshold moved to DFT's ionisation energy, or on G₀W₀'s levels from ωB97X-D3(BJ). Both have core potentials beyond Ne. On 1 measured peak cross section of a transition metal's compound, BEB on Hartree–Fock's levels is off by 0.30 Å² (2.0%), but that is too few to judge."], "members": [{"member": "Ti(NMe2)", "note": "The doublet of Ti(NMe2) lies too close to its quartet to be sure of its spin.", "BEB on Hartree–Fock's levels": 12.7, "BEB on G₀W₀'s levels": 14.5}, {"member": "Ti(NH2)(NMe2)", "note": "Ti(NH2)(NMe2) keeps 1 imaginary mode, of up to 124i cm⁻¹, which pushing the atoms that way didn't remove.", "BEB on Hartree–Fock's levels": 14.6, "BEB on G₀W₀'s levels": 16.8}, {"member": "Ti(NH2)2(NMe2)", "BEB on Hartree–Fock's levels": 16.8, "BEB on G₀W₀'s levels": 19.1}, {"member": "Ti(NH2)3(NMe2)", "BEB on Hartree–Fock's levels": 19.2, "BEB on G₀W₀'s levels": 22.2}], "agreement": {"BEB on G₀W₀'s levels against BEB on Hartree–Fock's levels": {"on_each_member's_sign": {"agree": 4, "disagree": 0}, "on_each_pair's_order": {"agree": 6, "disagree": 0}, "mean_difference": 2.33, "mean_absolute_difference_as_percent_of_the_mean_size": 14.7, "mean_absolute_difference_in_changes_between_members_as_percent_of_their_mean_size": 17.1}}}, {"quantity": "the mean static electronic polarisability, in Å³", "methods_and_checks": ["ωB97M-V without its VV10 term, in PySCF, with all electrons in x2c-TZVPPall and diffuse functions. The polarisability is the electronic part alone, from the dipole in small static fields. The check that follows covers only the members that are marked as within it. On 16 measured polarisabilities (of hydrides, halides, three metallocenes and OsO4), ωB97M-V is off by a mean of 0.31 Å³ (3.6%), which passes the limit of 6% that was set beforehand, as do its trends."], "members": [{"member": "Ti(NMe2)", "note": "The doublet of Ti(NMe2) lies too close to its quartet to be sure of its spin.", "ωB97M-V": 19.9}, {"member": "Ti(NH2)(NMe2)", "note": "Ti(NH2)(NMe2) keeps 1 imaginary mode, of up to 124i cm⁻¹, which pushing the atoms that way didn't remove.", "ωB97M-V": 15.9}, {"member": "Ti(NH2)2(NMe2)", "ωB97M-V": 14.2}, {"member": "Ti(NH2)3(NMe2)", "ωB97M-V": 15.7}]}]}